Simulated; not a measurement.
{"formula": "SrYAuSe2S", "space_group": "Cmcm", "property": "electric field gradients and quadrupole couplings", "method": {"name": "r²SCAN", "program": "dft", "known_error": "These runs use's own PAW data, which differ from the ground state's."}, "notes": ["The gradients are for atoms at rest. Vzz is the tensor's principal value of largest size. A coupling is the size of eQVzz/h, for the isotope's tabulated quadrupole moment Q (Stone, IAEA, INDC(NDS)-0833, 2021).", "Spin–orbit coupling is left out, which can move the gradients at and beside Au. In our tests it moved some heavy elements' by next to nothing, and Bi's in Bi₂Se₃ by over half.", "The remaining notes are on the crystal's structure and ground state.", "The gap in r²SCAN is typically 20 to 30% too narrow, by our tests."], "caution": "Some of these results are doubtful; see the notes after them.", "values": {"sites": {"Sr": {"Vzz_1e21_V_per_m2": -1.49, "asymmetry": 0.68, "isotope": "87Sr", "quadrupole_coupling_size_MHz": 11.0, "highest_NQR_line_MHz": 1.76}, "Y": {"Vzz_1e21_V_per_m2": 2.27, "asymmetry": 0.47}, "Au": {"Vzz_1e21_V_per_m2": 6.11, "asymmetry": 0.93, "Vzz_axis": "along a", "isotope": "197Au", "quadrupole_coupling_size_MHz": 80.8, "highest_NQR_line_MHz": 45.9}, "Se": {"Vzz_1e21_V_per_m2": 18.4, "asymmetry": 0.04}, "S": {"Vzz_1e21_V_per_m2": -6.18, "asymmetry": 0.72, "isotope": "33S", "quadrupole_coupling_size_MHz": 10.4, "highest_NQR_line_MHz": 5.62}}}, "structure": {"cell": {"a": 4.121, "b": 13.642, "c": 10.404}, "sites": [["Sr", "4c", 0, 0.2554, 0.25], ["Y", "4a", 0, 0, 0], ["Au", "4c", 0, 0.5279, 0.25], ["Se", "8f", 0, 0.3551, 0.5541], ["S", "4c", 0, 0.9169, 0.25]], "relaxed_in": "r²SCAN", "starting_structure": "a calculated one from the Open Quantum Materials Database"}, "ground_state": {"method": "r²SCAN", "program": "dft", "energy_above_hull_meV_per_atom": 73, "magnetic_order": "none"}, "notes_on_the_results": {"notes": ["By Löwdin's projections in the DFT code, Au's d orbitals hold 9.72 electrons, and dxy + dx²−y² − (dxz + dyz)/2 − dz² is −0.01, with z along the axis of Vzz. These counts move charge from anions to cations, so they compare only between sites with like neighbours, and to about 0.03 electron. A positive imbalance makes Vzz more positive, but uneven p orbitals, which aren't counted, often outweigh it.", "The gradient at Au is less sure than the known error says. Those of linear gold(I) were 11 to 38% too small, and those of square-planar gold(III) up to 1.9 mm/s off, most of all where the measured one is near zero.", "Where the asymmetry is near 1, Vzz's sign and axis say little."]}, "run_times": {"this_property": ["r²SCAN single point with electric field gradients (12 atoms, 144 k-points): 64 s on 4 vCPUs (Intel Xeon).", "r²SCAN single point (12 atoms, 144 k-points): 26 s on 4 vCPUs (AMD EPYC).", "Together these used 6.0 vCPU-minutes."]}}